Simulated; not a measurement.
{"material": "amorphous C₄₇Si₄₆H₇ at 2.672 g/cm³", "nominal_atomic_percent": {"C": 47.0, "H": 7.0, "Si": 46.0}, "how_its_cells_were_made": "Learned potentials (NEPs) cooled 6 melts of about 105 atoms (starting temperature 3700 to 4000 K) at 33 to 140 K/ps, at the stated density. Of several coolings of each, the amorphous one of lowest energy was annealed by the learned potential PET-MAD. The amorphous ones were 1 from NEP89 and 5 from the NEP fitted to PBEsol. VASP, in r²SCAN+rVV10 without spin, then relaxed each glass's atoms at 0 K. Springs hindered gas molecules from forming while it was hot. The density is an input. So fast a quench leaves far more dangling bonds than a real film has, and the composition may really crystallise or unmix.", "cell": "Number 6 of 6. One cell's values scatter about the glass's.", "atoms_in_the_cell": {"C": 49, "H": 6, "Si": 48}, "structure": {"method": "A learned potential's quench, last relaxed in r²SCAN+rVV10 by our DFT code.", "cubic_cell_side_angstrom": 10.648, "positions_angstrom": {"C": [[2.03, 3.28, 1.33], [1.49, 1.85, 7.02], [8.8, 4.83, 8.67], [1.11, 7.5, 6.0], [9.41, 2.05, 8.72], [6.51, 2.47, 8.22], [10.42, 10.18, 1.53], [1.97, 0.02, 4.98], [7.51, 0.16, 0.23], [4.36, 3.78, 6.08], [1.71, 8.64, 0.09], [7.17, 9.31, 4.91], [1.97, 8.29, 3.07], [6.61, 3.98, 3.63], [9.3, 3.97, 1.79], [4.5, 4.52, 0.51], [2.52, 0.33, 1.73], [7.76, 7.77, 9.6], [3.47, 3.5, 8.66], [1.01, 4.64, 6.67], [2.25, 5.28, 3.85], [9.57, 5.61, 4.33], [2.29, 9.34, 7.97], [7.28, 3.27, 0.22], [8.58, 3.48, 5.94], [4.69, 1.58, 0.18], [3.79, 2.48, 3.33], [0.16, 6.98, 8.93], [9.56, 7.32, 1.43], [0.47, 2.75, 4.13], [9.43, 0.67, 6.05], [0.5, 3.92, 9.85], [10.03, 9.9, 9.05], [7.17, 10.27, 7.9], [1.07, 5.69, 1.16], [6.84, 5.8, 1.12], [5.99, 5.4, 8.57], [1.54, 4.4, 0.33], [6.19, 1.37, 5.27], [1.77, 1.11, 9.73], [4.73, 9.28, 10.21], [8.56, 7.54, 6.98], [4.2, 0.63, 7.75], [3.04, 6.6, 9.14], [4.58, 10.12, 3.01], [3.89, 7.19, 1.66], [9.99, 8.77, 4.27], [10.39, 1.1, 1.31], [8.65, 1.12, 3.49]], "H": [[6.97, 8.35, 1.4], [5.17, 6.13, 8.66], [4.26, 4.83, 5.77], [7.29, 8.38, 4.35], [4.42, 7.72, 4.3], [4.92, 8.6, 7.59]], "Si": [[1.28, 9.94, 9.4], [1.49, 9.47, 1.67], [7.82, 7.29, 0.75], [0.58, 1.36, 5.46], [9.19, 3.64, 10.34], [4.1, 9.55, 8.44], [8.06, 1.83, 5.15], [7.4, 8.94, 6.66], [8.28, 3.24, 7.83], [0.63, 2.26, 8.77], [0.0, 5.15, 8.47], [9.41, 8.94, 2.44], [3.93, 2.93, 1.35], [9.8, 7.26, 5.43], [8.96, 10.22, 4.66], [1.76, 7.51, 7.99], [6.21, 4.67, 10.34], [7.65, 10.65, 2.26], [10.35, 4.06, 5.31], [3.54, 1.7, 9.26], [10.07, 5.62, 2.28], [3.15, 0.64, 3.45], [9.87, 2.28, 2.68], [7.43, 4.13, 1.91], [9.39, 8.14, 8.68], [3.86, 8.41, 3.09], [9.07, 0.41, 7.9], [2.11, 3.5, 3.29], [3.07, 4.89, 9.88], [5.22, 2.94, 4.55], [1.21, 8.89, 4.64], [5.08, 5.91, 1.47], [1.67, 5.86, 5.42], [2.55, 3.42, 6.98], [9.41, 0.12, 0.02], [7.93, 4.65, 4.65], [5.97, 1.0, 7.18], [2.23, 6.48, 2.45], [6.73, 9.42, 9.72], [7.65, 6.27, 8.38], [1.48, 1.55, 0.85], [5.18, 3.81, 7.83], [4.26, 10.6, 1.02], [2.53, 0.25, 6.84], [6.11, 10.55, 3.98], [0.48, 7.18, 0.16], [6.52, 1.78, 10.21], [3.42, 7.82, 10.49]]}}, "density": {"method": "It's an input.", "g_per_cm3": 2.67}, "pressure": {"method": "The static pressure at that density, in r²SCAN+rVV10 by our DFT code.", "known_error": "It was within 1.5 GPa of VASP's in 19 films. It depends on the quench, and isn't a prediction of a deposited film's stress.", "gpa": -8.4}, "thermal_conductivity": {"method": "Calculated by the harmonic theory of Allen and Feldman, in r²SCAN+rVV10 without spin, by our plane-wave PAW DFT code. That relaxed the cell's atoms again at its volume, to 0.003 eV/Å, and found its force constants by perturbation theory, at 500 eV and the k-point (¼, ¼, ¼). They were interpolated to 4×4×4 wavevectors, with the long-ranged forces of the Born charges. A mode's diffusivity sums its couplings to the others by the heat flux, and we gave that sum's delta function a Gaussian's standard deviation of 1.8 meV, which is four spacings of the lower half of the modes. The modes have Bose–Einstein statistics, and the structure is frozen at every temperature. Anharmonicity, the long free paths of sound waves, any electrons' heat and a film's interfaces are left out.", "known_error": "It failed its check, and can read far too low. For 17 films of silicon nitride, silicon and carbon at room temperature, it gave a median 0.7 of the measured value, and 0.4 to 1.0 for eight in ten. It told them apart no better than one constant does. Hydrogenated silicon came out at a third of the measured value, and a bulk diamond-like carbon at under a tenth. Three carbon films read 0.8 to 1.5 at room temperature, and 0.4 to 0.9 at 100 K.", "cautions": ["Some of these results are doubtful; see the notes after them."], "at_300_k_w_per_m_k": 1.33, "along_x_y_and_z_at_300_k_w_per_m_k": [1.26, 1.44, 1.28], "by_temperature_w_per_m_k": {"100 K": 0.516, "150 K": 0.832, "200 K": 1.06, "250 K": 1.22, "300 K": 1.33, "400 K": 1.47, "500 K": 1.54, "600 K": 1.59}, "notes_on_the_results": {"cautions": ["In this cell, halving or doubling the Gaussian changes the value at 300 K by 12%.", "In this cell, halving or doubling the Gaussian changes the value at 100 K by 25%."]}}, "dielectric_response": {"method": "Perturbation theory in r²SCAN+rVV10 by our DFT code, on a shifted 2×2×2 mesh, with the ions' part from the harmonic modes at Γ. One soft mode can dominate that part in a cell.", "known_error": "These weren't checked against measurements, and defect levels in a quenched cell's gap can inflate them. In 16 cells the electronic constant was a median 7% above that of a method in VASP, and the static one 11%.", "electronic_dielectric_constant": 7.49, "static_dielectric_constant": 11.6, "mean_born_charges_e": {"C": -2.52, "H": -0.29, "Si": 2.6}}, "run_times": ["r²SCAN+rVV10 relaxation, perturbation theory with a field and Allen–Feldman sums in our DFT code (103 atoms): 682 s on 16 vCPUs (AMD EPYC)."]}